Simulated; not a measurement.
{"series": "A free film of a compound in the phase tetragonal (P4₂/nmc) with (001) faces, 8 layers of cations thick, at its crystal's own lattice, with 2 × (O replaced by 2 F) on each face of the cell", "what_changes": "the compound", "about": "These values are gathered from the members' own records, and the series may have further members that aren't given here. A pair of members is compared in the methods that have both. The methods disagree on it if two put it in opposite orders, each by more than any stated margin, and it's otherwise too close to tell if one is within that margin. Signs are counted likewise. A percentage is null where the mean size is within the margin. Agreement between methods doesn't show that they're right.", "quantities": [{"quantity": "the mean surface energy of its two faces, against free HF and H2O at 0 K, in J/m²", "methods_and_checks": ["Single points, in VASP unless another code is named, on r²SCAN+rVV10 structures that the learned potential PET-MAD searched, at 0 K with static nuclei. One-shot HSE06 is HSE06's energy and levels on r²SCAN+rVV10's orbitals, without self-consistency. It hasn't been checked against measurements. A search with twice the effort, from another seed, found a lower form, by over 0.02 J/m², in 3 of 34 films with an ending or moved ions that keep their phase. The largest gain was 0.09 J/m², or 8% of their mean surface energy. The records give the forms so found, but a film with no such start may have missed as much."], "members": [{"member": "HfO2", "note": "A film that we count as having left this phase is 0.46 J/m² lower in r²SCAN+rVV10. Any faces with which it leaves its phase are passed over, so its faces needn't be those that it has at other thicknesses.", "r²SCAN+rVV10": -0.823, "r²SCAN": -0.969, "PBEsol": -0.726, "LDA": -0.95, "one-shot HSE06": -0.763, "HSE06": -0.764}, {"member": "ZrO2", "note": "A film that we count as having left this phase is 0.39 J/m² lower in r²SCAN+rVV10. Any faces with which it leaves its phase are passed over, so its faces needn't be those that it has at other thicknesses.", "r²SCAN+rVV10": -0.866, "r²SCAN": -1.002, "PBEsol": -0.776, "LDA": -0.975, "one-shot HSE06": -0.825, "HSE06": -0.832}, {"member": "Hf0.5Zr0.5O2", "note": "A film that we count as having left this phase is 0.41 J/m² lower in r²SCAN+rVV10. Any faces with which it leaves its phase are passed over, so its faces needn't be those that it has at other thicknesses.", "r²SCAN+rVV10": -0.864, "r²SCAN": -1.005, "PBEsol": -0.764, "LDA": -0.975, "one-shot HSE06": -0.811, "HSE06": -0.816}], "agreement": {"margin": 0.02, "all methods": {"on_each_member's_sign": {"agree": 3, "disagree": 0}, "on_each_pair's_order": {"agree": 2, "disagree": 0, "too_close_to_tell": 1}}, "r²SCAN against r²SCAN+rVV10": {"on_each_member's_sign": {"agree": 3, "disagree": 0}, "on_each_pair's_order": {"agree": 2, "disagree": 0, "too_close_to_tell": 1}, "mean_difference": -0.141, "mean_absolute_difference_as_percent_of_the_mean_size": 16.6, "mean_absolute_difference_in_changes_between_members_as_percent_of_their_mean_size": 23.3}, "PBEsol against r²SCAN+rVV10": {"on_each_member's_sign": {"agree": 3, "disagree": 0}, "on_each_pair's_order": {"agree": 2, "disagree": 0, "too_close_to_tell": 1}, "mean_difference": 0.0957, "mean_absolute_difference_as_percent_of_the_mean_size": 11.2, "mean_absolute_difference_in_changes_between_members_as_percent_of_their_mean_size": 23.3}, "LDA against r²SCAN+rVV10": {"on_each_member's_sign": {"agree": 3, "disagree": 0}, "on_each_pair's_order": {"agree": 2, "disagree": 0, "too_close_to_tell": 1}, "mean_difference": -0.116, "mean_absolute_difference_as_percent_of_the_mean_size": 13.6, "mean_absolute_difference_in_changes_between_members_as_percent_of_their_mean_size": 41.9}, "one-shot HSE06 against r²SCAN+rVV10": {"on_each_member's_sign": {"agree": 3, "disagree": 0}, "on_each_pair's_order": {"agree": 2, "disagree": 0, "too_close_to_tell": 1}, "mean_difference": 0.0513, "mean_absolute_difference_as_percent_of_the_mean_size": 6.0, "mean_absolute_difference_in_changes_between_members_as_percent_of_their_mean_size": 44.2}, "HSE06 against r²SCAN+rVV10": {"on_each_member's_sign": {"agree": 3, "disagree": 0}, "on_each_pair's_order": {"agree": 2, "disagree": 0, "too_close_to_tell": 1}, "mean_difference": 0.047, "mean_absolute_difference_as_percent_of_the_mean_size": 5.5, "mean_absolute_difference_in_changes_between_members_as_percent_of_their_mean_size": 58.1}}}, {"quantity": "the film's energy over the compound's usual crystal, against free HF and H2O at 0 K, in meV per cation", "methods_and_checks": ["Single points, in VASP unless another code is named, on r²SCAN+rVV10 structures that the learned potential PET-MAD searched, at 0 K with static nuclei. One-shot HSE06 is HSE06's energy and levels on r²SCAN+rVV10's orbitals, without self-consistency. It hasn't been checked against measurements. A search with twice the effort, from another seed, found a lower form, by over 0.02 J/m², in 3 of 34 films with an ending or moved ions that keep their phase. The largest gain was 0.09 J/m², or 8% of their mean surface energy. The records give the forms so found, but a film with no such start may have missed as much."], "members": [{"member": "HfO2", "note": "A film that we count as having left this phase is 0.46 J/m² lower in r²SCAN+rVV10. Any faces with which it leaves its phase are passed over, so its faces needn't be those that it has at other thicknesses.", "r²SCAN+rVV10": -35.6, "r²SCAN": -44.6, "PBEsol": -9.1, "LDA": -73.8, "one-shot HSE06": 4.1, "HSE06": 3.2}, {"member": "ZrO2", "note": "A film that we count as having left this phase is 0.39 J/m² lower in r²SCAN+rVV10. Any faces with which it leaves its phase are passed over, so its faces needn't be those that it has at other thicknesses.", "r²SCAN+rVV10": -113.8, "r²SCAN": -122.3, "PBEsol": -77.9, "LDA": -141.9, "one-shot HSE06": -69.8, "HSE06": -72.5}, {"member": "Hf0.5Zr0.5O2", "note": "A film that we count as having left this phase is 0.41 J/m² lower in r²SCAN+rVV10. Any faces with which it leaves its phase are passed over, so its faces needn't be those that it has at other thicknesses.", "r²SCAN+rVV10": -78.3, "r²SCAN": -87.4, "PBEsol": -46.2, "LDA": -110.5, "one-shot HSE06": -36.6, "HSE06": -38.9}], "agreement": {"margin": 3.0, "all methods": {"on_each_member's_sign": {"agree": 2, "disagree": 1}, "on_each_pair's_order": {"agree": 3, "disagree": 0}}, "r²SCAN against r²SCAN+rVV10": {"on_each_member's_sign": {"agree": 3, "disagree": 0}, "on_each_pair's_order": {"agree": 3, "disagree": 0}, "mean_difference": -8.87, "mean_absolute_difference_as_percent_of_the_mean_size": 11.7, "mean_absolute_difference_in_changes_between_members_as_percent_of_their_mean_size": 0.8}, "PBEsol against r²SCAN+rVV10": {"on_each_member's_sign": {"agree": 3, "disagree": 0}, "on_each_pair's_order": {"agree": 3, "disagree": 0}, "mean_difference": 31.5, "mean_absolute_difference_as_percent_of_the_mean_size": 41.5, "mean_absolute_difference_in_changes_between_members_as_percent_of_their_mean_size": 12.0}, "LDA against r²SCAN+rVV10": {"on_each_member's_sign": {"agree": 3, "disagree": 0}, "on_each_pair's_order": {"agree": 3, "disagree": 0}, "mean_difference": -32.8, "mean_absolute_difference_as_percent_of_the_mean_size": 43.3, "mean_absolute_difference_in_changes_between_members_as_percent_of_their_mean_size": 12.9}, "one-shot HSE06 against r²SCAN+rVV10": {"on_each_member's_sign": {"agree": 2, "disagree": 1}, "on_each_pair's_order": {"agree": 3, "disagree": 0}, "mean_difference": 41.8, "mean_absolute_difference_as_percent_of_the_mean_size": 55.1, "mean_absolute_difference_in_changes_between_members_as_percent_of_their_mean_size": 5.5}, "HSE06 against r²SCAN+rVV10": {"on_each_member's_sign": {"agree": 2, "disagree": 1}, "on_each_pair's_order": {"agree": 3, "disagree": 0}, "mean_difference": 39.8, "mean_absolute_difference_as_percent_of_the_mean_size": 52.5, "mean_absolute_difference_in_changes_between_members_as_percent_of_their_mean_size": 3.2}}}, {"quantity": "the film's gap, in eV", "methods_and_checks": ["Single points, in VASP unless another code is named, on r²SCAN+rVV10 structures that the learned potential PET-MAD searched, at 0 K with static nuclei. One-shot HSE06 is HSE06's energy and levels on r²SCAN+rVV10's orbitals, without self-consistency. The crystals' ionisation energies in HSE06, one-shot or self-consistent, against 9 from photoemission on oxides and GaN: 7% off on average (our mark is 10%), and 3 are too large in size; the changes between them are 71% off (mark 50%), and 24 of 27 go the right way. This missed our marks. A search with twice the effort, from another seed, found a lower form, by over 0.02 J/m², in 3 of 34 films with an ending or moved ions that keep their phase. The largest gain was 0.09 J/m², or 8% of their mean surface energy. The records give the forms so found, but a film with no such start may have missed as much. One-shot gaps are wider than self-consistent ones by 10% in TiO2, 32% in CeO2, and within 5% of them in our other compounds that had both."], "members": [{"member": "HfO2", "note": "A film that we count as having left this phase is 0.46 J/m² lower in r²SCAN+rVV10. Any faces with which it leaves its phase are passed over, so its faces needn't be those that it has at other thicknesses.", "r²SCAN+rVV10": 4.69, "one-shot HSE06": 5.98, "HSE06": 5.8}, {"member": "ZrO2", "note": "A film that we count as having left this phase is 0.39 J/m² lower in r²SCAN+rVV10. Any faces with which it leaves its phase are passed over, so its faces needn't be those that it has at other thicknesses.", "r²SCAN+rVV10": 4.37, "one-shot HSE06": 5.68, "HSE06": 5.52}, {"member": "Hf0.5Zr0.5O2", "note": "A film that we count as having left this phase is 0.41 J/m² lower in r²SCAN+rVV10. Any faces with which it leaves its phase are passed over, so its faces needn't be those that it has at other thicknesses.", "r²SCAN+rVV10": 4.45, "one-shot HSE06": 5.77, "HSE06": 5.61}], "agreement": {"margin": 0.05, "all methods": {"on_each_member's_sign": {"agree": 3, "disagree": 0}, "on_each_pair's_order": {"agree": 3, "disagree": 0}}, "one-shot HSE06 against r²SCAN+rVV10": {"on_each_member's_sign": {"agree": 3, "disagree": 0}, "on_each_pair's_order": {"agree": 3, "disagree": 0}, "mean_difference": 1.31, "mean_absolute_difference_as_percent_of_the_mean_size": 29.0, "mean_absolute_difference_in_changes_between_members_as_percent_of_their_mean_size": 9.4}, "HSE06 against r²SCAN+rVV10": {"on_each_member's_sign": {"agree": 3, "disagree": 0}, "on_each_pair's_order": {"agree": 3, "disagree": 0}, "mean_difference": 1.14, "mean_absolute_difference_as_percent_of_the_mean_size": 25.3, "mean_absolute_difference_in_changes_between_members_as_percent_of_their_mean_size": 15.6}}}, {"quantity": "the crystal's ionisation energy through the film's faces, as their mean, in eV", "methods_and_checks": ["Single points, in VASP unless another code is named, on r²SCAN+rVV10 structures that the learned potential PET-MAD searched, at 0 K with static nuclei. One-shot HSE06 is HSE06's energy and levels on r²SCAN+rVV10's orbitals, without self-consistency. The crystals' ionisation energies in HSE06, one-shot or self-consistent, against 9 from photoemission on oxides and GaN: 7% off on average (our mark is 10%), and 3 are too large in size; the changes between them are 71% off (mark 50%), and 24 of 27 go the right way. This missed our marks. A search with twice the effort, from another seed, found a lower form, by over 0.02 J/m², in 3 of 34 films with an ending or moved ions that keep their phase. The largest gain was 0.09 J/m², or 8% of their mean surface energy. The records give the forms so found, but a film with no such start may have missed as much. One-shot gaps are wider than self-consistent ones by 10% in TiO2, 32% in CeO2, and within 5% of them in our other compounds that had both."], "members": [{"member": "HfO2", "note": "A film that we count as having left this phase is 0.46 J/m² lower in r²SCAN+rVV10. Any faces with which it leaves its phase are passed over, so its faces needn't be those that it has at other thicknesses.", "r²SCAN+rVV10": 8.78, "one-shot HSE06": 9.49, "HSE06": 9.59}, {"member": "ZrO2", "note": "A film that we count as having left this phase is 0.39 J/m² lower in r²SCAN+rVV10. Any faces with which it leaves its phase are passed over, so its faces needn't be those that it has at other thicknesses.", "r²SCAN+rVV10": 8.75, "one-shot HSE06": 9.48, "HSE06": 9.56}, {"member": "Hf0.5Zr0.5O2", "note": "A film that we count as having left this phase is 0.41 J/m² lower in r²SCAN+rVV10. Any faces with which it leaves its phase are passed over, so its faces needn't be those that it has at other thicknesses.", "r²SCAN+rVV10": 8.78, "one-shot HSE06": 9.49, "HSE06": 9.57}], "agreement": {"margin": 0.05, "all methods": {"on_each_member's_sign": {"agree": 3, "disagree": 0}, "on_each_pair's_order": {"agree": 0, "disagree": 0, "too_close_to_tell": 3}}, "one-shot HSE06 against r²SCAN+rVV10": {"on_each_member's_sign": {"agree": 3, "disagree": 0}, "on_each_pair's_order": {"agree": 0, "disagree": 0, "too_close_to_tell": 3}, "mean_difference": 0.717, "mean_absolute_difference_as_percent_of_the_mean_size": 8.2, "mean_absolute_difference_in_changes_between_members_as_percent_of_their_mean_size": null}, "HSE06 against r²SCAN+rVV10": {"on_each_member's_sign": {"agree": 3, "disagree": 0}, "on_each_pair's_order": {"agree": 0, "disagree": 0, "too_close_to_tell": 3}, "mean_difference": 0.803, "mean_absolute_difference_as_percent_of_the_mean_size": 9.2, "mean_absolute_difference_in_changes_between_members_as_percent_of_their_mean_size": null}}}, {"quantity": "the energy of the change from the bare film, against free HF and H2O at 0 K, in eV for each (O replaced by 2 F)", "methods_and_checks": ["Single points, in VASP unless another code is named, on r²SCAN+rVV10 structures that the learned potential PET-MAD searched, at 0 K with static nuclei. One-shot HSE06 is HSE06's energy and levels on r²SCAN+rVV10's orbitals, without self-consistency. It hasn't been checked against measurements. A search with twice the effort, from another seed, found a lower form, by over 0.02 J/m², in 3 of 34 films with an ending or moved ions that keep their phase. The largest gain was 0.09 J/m², or 8% of their mean surface energy. The records give the forms so found, but a film with no such start may have missed as much."], "members": [{"member": "HfO2", "note": "A film that we count as having left this phase is 0.46 J/m² lower in r²SCAN+rVV10. Any faces with which it leaves its phase are passed over, so its faces needn't be those that it has at other thicknesses.", "r²SCAN+rVV10": -2.063, "r²SCAN": -1.948, "PBEsol": -1.723, "LDA": -2.146, "one-shot HSE06": -1.665, "HSE06": -1.663}, {"member": "ZrO2", "note": "A film that we count as having left this phase is 0.39 J/m² lower in r²SCAN+rVV10. Any faces with which it leaves its phase are passed over, so its faces needn't be those that it has at other thicknesses.", "r²SCAN+rVV10": -2.03, "r²SCAN": -1.926, "PBEsol": -1.719, "LDA": -2.129, "one-shot HSE06": -1.69, "HSE06": -1.699}, {"member": "Hf0.5Zr0.5O2", "note": "A film that we count as having left this phase is 0.41 J/m² lower in r²SCAN+rVV10. Any faces with which it leaves its phase are passed over, so its faces needn't be those that it has at other thicknesses.", "r²SCAN+rVV10": -2.055, "r²SCAN": -1.946, "PBEsol": -1.729, "LDA": -2.148, "one-shot HSE06": -1.688, "HSE06": -1.693}], "agreement": {"margin": 0.03, "all methods": {"on_each_member's_sign": {"agree": 3, "disagree": 0}, "on_each_pair's_order": {"agree": 0, "disagree": 1, "too_close_to_tell": 2}}, "r²SCAN against r²SCAN+rVV10": {"on_each_member's_sign": {"agree": 3, "disagree": 0}, "on_each_pair's_order": {"agree": 0, "disagree": 0, "too_close_to_tell": 3}, "mean_difference": 0.109, "mean_absolute_difference_as_percent_of_the_mean_size": 5.3, "mean_absolute_difference_in_changes_between_members_as_percent_of_their_mean_size": null}, "PBEsol against r²SCAN+rVV10": {"on_each_member's_sign": {"agree": 3, "disagree": 0}, "on_each_pair's_order": {"agree": 0, "disagree": 0, "too_close_to_tell": 3}, "mean_difference": 0.326, "mean_absolute_difference_as_percent_of_the_mean_size": 15.9, "mean_absolute_difference_in_changes_between_members_as_percent_of_their_mean_size": null}, "LDA against r²SCAN+rVV10": {"on_each_member's_sign": {"agree": 3, "disagree": 0}, "on_each_pair's_order": {"agree": 0, "disagree": 0, "too_close_to_tell": 3}, "mean_difference": -0.0917, "mean_absolute_difference_as_percent_of_the_mean_size": 4.5, "mean_absolute_difference_in_changes_between_members_as_percent_of_their_mean_size": null}, "one-shot HSE06 against r²SCAN+rVV10": {"on_each_member's_sign": {"agree": 3, "disagree": 0}, "on_each_pair's_order": {"agree": 0, "disagree": 0, "too_close_to_tell": 3}, "mean_difference": 0.368, "mean_absolute_difference_as_percent_of_the_mean_size": 18.0, "mean_absolute_difference_in_changes_between_members_as_percent_of_their_mean_size": null}, "HSE06 against r²SCAN+rVV10": {"on_each_member's_sign": {"agree": 3, "disagree": 0}, "on_each_pair's_order": {"agree": 0, "disagree": 1, "too_close_to_tell": 2}, "mean_difference": 0.364, "mean_absolute_difference_as_percent_of_the_mean_size": 17.8, "mean_absolute_difference_in_changes_between_members_as_percent_of_their_mean_size": null}}}, {"quantity": "the mean surface stress, in N/m", "methods_and_checks": ["Single points, in VASP unless another code is named, on r²SCAN+rVV10 structures that the learned potential PET-MAD searched, at 0 K with static nuclei. One-shot HSE06 is HSE06's energy and levels on r²SCAN+rVV10's orbitals, without self-consistency. It hasn't been checked against measurements. A search with twice the effort, from another seed, found a lower form, by over 0.02 J/m², in 3 of 34 films with an ending or moved ions that keep their phase. The largest gain was 0.09 J/m², or 8% of their mean surface energy. The records give the forms so found, but a film with no such start may have missed as much."], "members": [{"member": "HfO2", "note": "A film that we count as having left this phase is 0.46 J/m² lower in r²SCAN+rVV10. Any faces with which it leaves its phase are passed over, so its faces needn't be those that it has at other thicknesses.", "r²SCAN+rVV10": -2.04}, {"member": "ZrO2", "note": "A film that we count as having left this phase is 0.39 J/m² lower in r²SCAN+rVV10. Any faces with which it leaves its phase are passed over, so its faces needn't be those that it has at other thicknesses.", "r²SCAN+rVV10": -1.65}, {"member": "Hf0.5Zr0.5O2", "note": "A film that we count as having left this phase is 0.41 J/m² lower in r²SCAN+rVV10. Any faces with which it leaves its phase are passed over, so its faces needn't be those that it has at other thicknesses.", "r²SCAN+rVV10": -1.8}]}]}